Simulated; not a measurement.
{"formula": "TaNi6Al", "space_group": "P6_3/mmc", "property": "Bader charges", "method": {"name": "r²SCAN, with Bader's analysis of the density", "program": "our DFT code", "known_error": "In our tests on over 100 crystals, our DFT code's and VASP's mean charges of an element differed by 0.01 e in the median, and by about 0.3 e at most, in perchlorates, where our DFT code's match a calculation with all the electrons."}, "notes": ["A Bader charge is not an oxidation state: in a salt it's usually smaller, and in an alloy it also counts how the atoms share the space.", "Our own script averages the atoms' charges, and gives any maximum of the density on a bond between two like atoms of a non-metal or metalloid to those atoms.", "Electrons between the atoms, as in an electride, count as an atom's unless the density has a maximum there.", "The values leave out spin–orbit coupling."], "values": {"mean_charges_e": {"Ta": 1.32, "Ni": -0.56, "Al": 2.06}, "mean_basin_volumes_Å3": {"Ta": 12.4, "Ni": 12.3, "Al": 5.2}}, "structure": {"cell": {"a": 5.071, "c": 8.221}, "sites": [["Ta", "2a", 0, 0, 0], ["Ni", "6g", 0.5, 0, 0], ["Ni", "6h", 0.8265, 0.653, 0.25], ["Al", "2c", "1/3", "2/3", 0.25]], "relaxed_in": "r²SCAN", "starting_structure": "a calculated one from the Materials Project"}, "ground_state": {"method": "r²SCAN", "program": "our DFT code", "energy_above_hull_meV_per_atom": 9, "magnetic_order": "none"}, "notes_on_the_results": {"notes": ["The remaining notes are on the crystal's structure and ground state.", "The crystal lies 9 meV per atom above another structure of this formula, one built by analogy with a form of TaNi₆Ga, in space group P4/mmm."]}, "run_times": {"this_property": ["Our DFT code, r²SCAN single point with Bader charges (16 atoms, 600 k-points): 78 s on 4 vCPUs (Intel Xeon)."]}}